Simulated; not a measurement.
{"formula": "Ru3Al2Si3", "space_group": "P-1", "property": "point defect", "of": {"defect": "interstitial Ru"}, "method": {"name": "HSE06 supercell at one k-point, with the atoms held where r²SCAN left them after a search in PBEsol, and corrected for its size", "program": "VASP 6.6.1, with our DFT code for the band gap and the permittivities, our DFT code for the search for higher spins, and pydefect 0.10.1 for the correction"}, "notes": ["Charges from +4 to −4 were calculated, in a supercell of 80 atoms whose images lie 10.5 Å apart. There, at one mean-value k-point, away from Γ, VASP relaxed 20 defect structures with PBEsol, and then, with r²SCAN, the best at each charge that the defect held. A relaxation stops, often at its first step in the second functional, once it is predicted to gain under 4 meV more in the first or 8 meV in the second, and that gain is counted. One that runs out of steps may have up to 50 meV left. The size correction (after Kumagai and Oba) uses a static permittivity of 35 to 43 by axis, from our DFT code's perturbation theory with r²SCAN. That functional gives this crystal a direct gap of only 0.19 eV, so the permittivity is a rough one, from a coarse k-mesh that avoids the points of high symmetry.", "The remaining notes are on the crystal's structure and ground state.", "In an intermetallic compound, boride, carbide or silicide of a transition metal, the gap in r²SCAN can be too wide as well as too narrow."], "caution": "Some of these results are doubtful; see the notes after them.", "structure": {"cell": {"a": 4.756, "b": 6.635, "c": 7.817, "alpha": 102.7, "beta": 106.35, "gamma": 100.59}, "sites": [["Ru", "2i", 0.0399, 0.2886, 0.4217], ["Ru", "2i", 0.1372, 0.32, 0.0571], ["Ru", "2i", 0.3683, 0.0269, 0.2343], ["Al", "2i", 0.048, 0.643, 0.2681], ["Al", "2i", 0.4219, 0.6749, 0.0592], ["Si", "2i", 0.1891, 0.9771, 0.8884], ["Si", "2i", 0.2657, 0.0253, 0.5227], ["Si", "2i", 0.4589, 0.5848, 0.6484]], "relaxed_in": "r²SCAN", "starting_structure": "a guess, made by putting other elements into another crystal's structure, and relaxing or resizing it with learned potentials"}, "values": {"host_band_gap_eV": 0.6, "stable_charges": null, "transition_levels": [{"charges": "+1/0", "above_valence_band_eV": null, "below_conduction_band_eV": null}, {"charges": "0/-1", "above_valence_band_eV": 0.25, "below_conduction_band_eV": 0.35}]}, "ground_state": {"method": "r²SCAN", "program": "our DFT code", "energy_above_hull_meV_per_atom": 0, "magnetic_order": "none"}, "notes_on_the_results": {"notes": ["VASP then ran HSE06 on seven of the defect's structures and on the perfect cell, with the atoms held. Those are the states that were stable in r²SCAN or might become so, with any other spin that lay lowest in PBEsol but that neither of the two could hold, and the hybrid hasn't tested any other charge. The valence-band top is the perfect cell's highest level, moved by r²SCAN's step from its k-point to the true top, and the gap of 0.6 eV is HSE06's by our DFT code.", "A charge of −2 isn't counted, since its last carriers may belong to the host, and stay near the defect only in so small a cell. But it may be a real state of the defect.", "The level (0/−1) lies 0.25 eV above the valence-band top and 0.35 eV below the conduction-band bottom.", "At a charge of +1, with one unpaired electron and 79% of the atoms' spin on four Ru, it has 4 Si at 2.28 to 2.47 Å and 2 Al at 2.33 to 2.60 Å, and one Al atom has moved 0.8 Å away from it. At a charge of 0, it has 4 Si at 2.26 to 2.47 Å and 2 Al at 2.31 to 2.59 Å, and one Al atom has moved 0.8 Å away from it. At a charge of −1, with one unpaired electron and 47% of the atoms' spin on two Ru, it has 4 Si at 2.26 to 2.45 Å and 2 Al at 2.32 to 2.57 Å, and one Al atom has moved 0.8 Å away from it. At a charge of −2, it has 4 Si at 2.23 to 2.43 Å and 2 Al at 2.34 to 2.54 Å, and one Al atom has moved 0.7 Å away from it.", "Where a closed shell's last filled and first empty orbitals lay close in energy and were at least partly localised, our DFT code relaxed it in r²SCAN both without spin and as a triplet. For the charge of 0, where they lay 0.35 eV apart, the triplet lies 0.11 eV higher than the closed shell. So the spin at 0 is unsure in r²SCAN. For the charge of −4, where they lay 0.33 eV apart, the triplet puts an electron into the conduction band, and so isn't counted as a state of the defect; its total energy is 0.08 eV higher than the closed shell's. With the true, wider gap the defect might hold such a triplet, so the spin at −4 is unsure in r²SCAN. Our DFT code then ran HSE06 on both spins, each held at its own structure in r²SCAN. In HSE06 the triplet at 0 is 0.10 eV higher than the closed shell. That is too near for HSE06 to settle the spin. In HSE06 the triplet at −4 puts a carrier into a band. At the closed shell's structure instead, the triplet puts a carrier into a band. No state with opposed spins and no net moment was sought.", "Where Ru has a partly filled d or f shell, its levels are less sure, since its structures and spins come from semilocal functionals, and a hybrid too can misplace such a shell. Not every starting structure settled in the search for a distortion that traps an electron at a charge of +2, so a lower state at a charge of +1 may have been missed.", "Each charge's spin was chosen at a k-point that splits degenerate levels, and in PBEsol unless another came close there or a triplet was run as above, so a higher one may be the true one. Only its likeliest places were calculated, so a lower one may have been missed. Only the nearest neighbours are listed, so longer bonds may be left out.", "The charge 0 is stable by only 0.10 eV, which is within this method's error, so it may not be stable at all.", "At some charges this Ru may be lower in a void between cations, since the search didn't start it in every void. So the values that this is likeliest to change aren't given, and the others are for the structures that were found."], "on_the_method": {"known_error": "This sort of defect wasn't checked systematically, but donors' levels deeper than 0.1 eV were 0.3 eV from measured ones on average, and anion vacancies' 0.5 eV."}}, "run_times": {"this_property": ["Our DFT code, r²SCAN single point (16 atoms, 45 k-points): 10 s on 4 vCPUs (AMD EPYC).", "Our DFT code, HSE06 single point with band energies, 2 runs (16 atoms, 72 k-points): 4.1 min (bands at 5 k-points) and 4.9 min (bands at 7 k-points) on 16 vCPUs (AMD EPYC).", "Our DFT code, r²SCAN single point with band energies (16 atoms, 96 k-points, bands at 4 k-points): 7 s on 16 vCPUs (AMD EPYC).", "Our DFT code, r²SCAN DFPT permittivity and Born charges with their ground state (16 atoms, 45 k-points): 2.4 min on 16 vCPUs (AMD EPYC).", "Our DFT code, r²SCAN DFPT Γ-point phonons with their ground state (16 atoms, 45 k-points): 44 s on 16 vCPUs (AMD EPYC).", "pydefect, finite-size charge corrections, 33 runs: 2 to 4 s each on 4 vCPUs (AMD EPYC), summing to 95 s.", "Our DFT code, r²SCAN relaxation of a supercell's atoms, to compare its spins, 4 runs (81 atoms, 1 k-point): from 2.2 min (2 steps) to 9.0 min (spin-polarised, 4 steps) on 4 vCPUs (Intel Xeon), summing to 20 min.", "Our DFT code, HSE06 single point of a supercell, to compare its spins, 5 runs (81 atoms, 1 k-point): from 60 s to 11 min (spin-polarised) on 4 vCPUs (Intel Xeon), summing to 28 min.", "Its runs, timed or not, include those on the perfect crystal, and the semilocal search for the defect's structures."]}}